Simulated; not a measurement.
{"material": "amorphous Ta₀.₉Sc₀.₁O₂.₄ on GaN", "family": "amorphous insulators on GaN and silicon carbide", "design": {"channel": "GaN", "host": "Ta", "guest": "Sc", "share": 0.1, "nitrogen": 0}, "what": "one periodic stack of amorphous Ta₀.₉Sc₀.₁O₂.₄ and GaN(0001), with two interfaces", "formula": "Ga120Sc3Ta27H18N120O81", "method": "Quenched from the melt with the learned potential PET-MAD, and partly relaxed in r²SCAN with the channel's inner planes held. The barriers use this stack's line-up, HSE06 edges for the channel, and dielectric-dependent PBE0 edges for the vibrating glass. The channel is two mirrored halves, whose backs are capped with hydrogen and face each other across a gap.", "check_against_measurements": {"summary": "Barriers for holes were compared with 18 photoemission values from three groups, mostly of simple oxides on GaN. A change of insulator within one group's values was 0.63 eV off, against 1.03 eV for predicting no change, but among the metal oxides alone it was hardly better than predicting no change. Barriers for electrons failed the same check (1.6 eV off, no better than no change), and oxynitrides, the interface's own dipole and the other properties are unchecked.", "properties": {"barrier for holes": {"bar": "missed, with an error in a change of 0.63 eV, where 0.5 was allowed and predicting no change gives 1.03", "least_change_taken_as_resolved": "0.65 eV"}}, "failed": {"barrier for electrons": "an error in a change of 1.63 eV, against a bar of 0.50 and 1.60 for predicting no change"}}, "known_limit": "Against 12 measured cases on GaN and SiC, ten of this method's conduction edges were within about 0.8 eV, as often high as low. MgO's was about 3 eV too low, and that of an oxide of Al and Ti 1.5 eV too high. So a change in the barrier for electrons between insulators was no better than predicting none.", "caveats": ["By our own rule, a cell is partly crystallised if its cations' strongest Bragg peak is over half a perfect crystal's. Glassy ones have 0.15 to 0.4 of it, and some lie between.", "The hybrid's gaps of these glasses can miss those of real films by about 2 eV either way. Silica's is 9.9 eV against a measured 8.9 (Afanas'ev and Stesmans, 2000), and MgO's barriers on GaN are 2.3 eV for holes and 0.1 for electrons, against a measured 1.2 and 2.8 (Supardan and colleagues, 2019)."], "against_photoemission": "This very pair wasn't compared. In the check's Ta₂O₅ on GaN, the insulator's conduction edge over the channel's valence edge is 0.78 eV above one group's measured value, and the barrier for holes is 0.44 eV above one group's measured value. This design may miss by another amount.", "quench_ps": 13.8, "partly_crystallised": false, "strongest_bragg_peak_of_the_cations": 0.218, "barriers_ev": {"electrons": 1.373, "holes": 1.043}, "r2scan_gap_at_one_k_point_ev": 2.421, "largest_force_left_ev_angstrom": 0.065, "structure_from_learned_potential": {"lattice_angstrom": [[9.567, 5.524, 0.0], [-9.567, 5.524, 0.0], [0.0, 0.0, 46.112]], "sites_fractional": [["Ga", 0.9953, 0.4967, 0.6079], ["Ga", 0.1681, 0.8338, 0.6081], ["Ga", 0.0005, 0.0053, 0.6103], ["Ga", 0.1644, 0.3344, 0.6072], ["Ga", 0.33, 0.6656, 0.6082], ["Ga", 0.3335, 0.1671, 0.6074], ["Ga", 0.5018, 0.5057, 0.6076], ["Ga", 0.6648, 0.8367, 0.6082], ["Ga", 0.4976, 0.001, 0.6089], ["Ga", 0.6631, 0.3328, 0.6093], ["Ga", 0.8315, 0.6684, 0.6067], ["Ga", 0.8319, 0.168, 0.6075], ["N", 0.1631, 0.664, 0.5949], ["N", 0.3326, 0.9996, 0.5939], ["N", 0.1678, 0.168, 0.5945], ["N", 0.3324, 0.5007, 0.5943], ["N", 0.4962, 0.8338, 0.5946], ["N", 0.5007, 0.3378, 0.595], ["N", 0.6677, 0.6727, 0.5939], ["N", 0.8324, 0.0004, 0.5946], ["N", 0.6645, 0.1688, 0.5947], ["N", 0.8286, 0.4988, 0.5941], ["N", 0.0011, 0.8371, 0.5959], ["N", 0.9966, 0.333, 0.5935], ["Ga", 0.1662, 0.666, 0.5523], ["Ga", 0.3337, 0.9998, 0.552], ["Ga", 0.1667, 0.1665, 0.5523], ["Ga", 0.3332, 0.5001, 0.5521], ["Ga", 0.4996, 0.8336, 0.5523], ["Ga", 0.5007, 0.3342, 0.5523], ["Ga", 0.6668, 0.6678, 0.5518], ["Ga", 0.8335, 0.9998, 0.5523], ["Ga", 0.6664, 0.1672, 0.5523], ["Ga", 0.8324, 0.4991, 0.5521], ["Ga", 0.0006, 0.8346, 0.5527], ["Ga", 0.9994, 0.3332, 0.5517], ["N", 0.0, 0.5, 0.5383], ["N", 0.1667, 0.8333, 0.5383], ["N", 0.0, 0.0, 0.5383], ["N", 0.1667, 0.3333, 0.5383], ["N", 0.3333, 0.6667, 0.5383], ["N", 0.3333, 0.1667, 0.5383], ["N", 0.5, 0.5, 0.5383], ["N", 0.6667, 0.8333, 0.5383], ["N", 0.5, 0.0, 0.5383], ["N", 0.6667, 0.3333, 0.5383], ["N", 0.8333, 0.6667, 0.5383], ["N", 0.8333, 0.1667, 0.5383], ["Ga", 0.0, 0.5, 0.4958], ["Ga", 0.1667, 0.8333, 0.4958], ["Ga", 0.0, 0.0, 0.4958], ["Ga", 0.1667, 0.3333, 0.4958], ["Ga", 0.3333, 0.6667, 0.4958], ["Ga", 0.3333, 0.1667, 0.4958], ["Ga", 0.5, 0.5, 0.4958], ["Ga", 0.6667, 0.8333, 0.4958], ["Ga", 0.5, 0.0, 0.4958], ["Ga", 0.6667, 0.3333, 0.4958], ["Ga", 0.8333, 0.6667, 0.4958], ["Ga", 0.8333, 0.1667, 0.4958], ["N", 0.1667, 0.6667, 0.4819], ["N", 0.3333, 1.0, 0.4819], ["N", 0.1667, 0.1667, 0.4819], ["N", 0.3333, 0.5, 0.4819], ["N", 0.5, 0.8333, 0.4819], ["N", 0.5, 0.3333, 0.4819], ["N", 0.6667, 0.6667, 0.4819], ["N", 0.8333, 1.0, 0.4819], ["N", 0.6667, 0.1667, 0.4819], ["N", 0.8333, 0.5, 0.4819], ["N", 0.0, 0.8333, 0.4819], ["N", 1.0, 0.3333, 0.4819], ["Ga", 0.1667, 0.6667, 0.4395], ["Ga", 0.3333, 1.0, 0.4395], ["Ga", 0.1667, 0.1667, 0.4395], ["Ga", 0.3333, 0.5, 0.4395], ["Ga", 0.5, 0.8333, 0.4395], ["Ga", 0.5, 0.3333, 0.4395], ["Ga", 0.6667, 0.6667, 0.4395], ["Ga", 0.8333, 1.0, 0.4395], ["Ga", 0.6667, 0.1667, 0.4395], ["Ga", 0.8333, 0.5, 0.4395], ["Ga", 0.0, 0.8333, 0.4395], ["Ga", 1.0, 0.3333, 0.4395], ["N", 0.0, 0.5, 0.4256], ["N", 0.1667, 0.8333, 0.4256], ["N", 0.0, 0.0, 0.4256], ["N", 0.1667, 0.3333, 0.4256], ["N", 0.3333, 0.6667, 0.4256], ["N", 0.3333, 0.1667, 0.4256], ["N", 0.5, 0.5, 0.4256], ["N", 0.6667, 0.8333, 0.4256], ["N", 0.5, 0.0, 0.4256], ["N", 0.6667, 0.3333, 0.4256], ["N", 0.8333, 0.6667, 0.4256], ["N", 0.8333, 0.1667, 0.4256], ["Ga", 0.0, 0.5, 0.3832], ["Ga", 0.1667, 0.8333, 0.3832], ["Ga", 0.0, 0.0, 0.3832], ["Ga", 0.1667, 0.3333, 0.3832], ["Ga", 0.3333, 0.6667, 0.3832], ["Ga", 0.3333, 0.1667, 0.3832], ["Ga", 0.5, 0.5, 0.3832], ["Ga", 0.6667, 0.8333, 0.3832], ["Ga", 0.5, 0.0, 0.3832], ["Ga", 0.6667, 0.3333, 0.3832], ["Ga", 0.8333, 0.6667, 0.3832], ["Ga", 0.8333, 0.1667, 0.3832], ["N", 0.1667, 0.6667, 0.3693], ["N", 0.3333, 1.0, 0.3693], ["N", 0.1667, 0.1667, 0.3693], ["N", 0.3333, 0.5, 0.3693], ["N", 0.5, 0.8333, 0.3693], ["N", 0.5, 0.3333, 0.3693], ["N", 0.6667, 0.6667, 0.3693], ["N", 0.8333, 1.0, 0.3693], ["N", 0.6667, 0.1667, 0.3693], ["N", 0.8333, 0.5, 0.3693], ["N", 0.0, 0.8333, 0.3693], ["N", 1.0, 0.3333, 0.3693], ["H", 0.3333, 1.0, 0.3472], ["H", 0.1667, 0.1667, 0.3472], ["H", 0.3333, 0.5, 0.3472], ["H", 0.5, 0.8333, 0.3472], ["H", 0.6667, 0.6667, 0.3472], ["H", 0.6667, 0.1667, 0.3472], ["H", 0.8333, 0.5, 0.3472], ["H", 0.0, 0.8333, 0.3472], ["H", 1.0, 0.3333, 0.3472], ["Ga", 0.0028, 0.5034, 0.0018], ["Ga", 0.1723, 0.8356, 0.9986], ["Ga", 0.992, 0.9921, 0.998], ["Ga", 0.1732, 0.3306, 0.9989], ["Ga", 0.3359, 0.6666, 0.0002], ["Ga", 0.3358, 0.1661, 0.0001], ["Ga", 0.5019, 0.4993, 0.0037], ["Ga", 0.6637, 0.8288, 0.002], ["Ga", 0.502, 0.9967, 0.9998], ["Ga", 0.6682, 0.3332, 0.0025], ["Ga", 0.8324, 0.6644, 0.9986], ["Ga", 0.8365, 0.1712, 0.9987], ["N", 0.1706, 0.6699, 0.0136], ["N", 0.3373, 0.0005, 0.0138], ["N", 0.1624, 0.1579, 0.0126], ["N", 0.3335, 0.4992, 0.0141], ["N", 0.5001, 0.8326, 0.0151], ["N", 0.4992, 0.3293, 0.0155], ["N", 0.6708, 0.6668, 0.0153], ["N", 0.8316, 0.0019, 0.0131], ["N", 0.6678, 0.1647, 0.0136], ["N", 0.8352, 0.5024, 0.0149], ["N", 0.0012, 0.8301, 0.012], ["N", 0.007, 0.3349, 0.013], ["Ga", 0.1677, 0.6679, 0.0561], ["Ga", 0.334, 0.0001, 0.056], ["Ga", 0.1658, 0.165, 0.0556], ["Ga", 0.3326, 0.4999, 0.0565], ["Ga", 0.4999, 0.8335, 0.0568], ["Ga", 0.4995, 0.3319, 0.0572], ["Ga", 0.6682, 0.667, 0.057], ["Ga", 0.8337, 0.0009, 0.0558], ["Ga", 0.6668, 0.1657, 0.0561], ["Ga", 0.8337, 0.5013, 0.0567], ["Ga", 0.0003, 0.8328, 0.0553], ["Ga", 0.0012, 0.3332, 0.0558], ["N", 0.0, 0.5, 0.0702], ["N", 0.1667, 0.8333, 0.0702], ["N", 0.0, 0.0, 0.0702], ["N", 0.1667, 0.3333, 0.0702], ["N", 0.3333, 0.6667, 0.0702], ["N", 0.3333, 0.1667, 0.0702], ["N", 0.5, 0.5, 0.0702], ["N", 0.6667, 0.8333, 0.0702], ["N", 0.5, 0.0, 0.0702], ["N", 0.6667, 0.3333, 0.0702], ["N", 0.8333, 0.6667, 0.0702], ["N", 0.8333, 0.1667, 0.0702], ["Ga", 0.0, 0.5, 0.1126], ["Ga", 0.1667, 0.8333, 0.1126], ["Ga", 0.0, 0.0, 0.1126], ["Ga", 0.1667, 0.3333, 0.1126], ["Ga", 0.3333, 0.6667, 0.1126], ["Ga", 0.3333, 0.1667, 0.1126], ["Ga", 0.5, 0.5, 0.1126], ["Ga", 0.6667, 0.8333, 0.1126], ["Ga", 0.5, 0.0, 0.1126], ["Ga", 0.6667, 0.3333, 0.1126], ["Ga", 0.8333, 0.6667, 0.1126], ["Ga", 0.8333, 0.1667, 0.1126], ["N", 0.1667, 0.6667, 0.1265], ["N", 0.3333, 1.0, 0.1265], ["N", 0.1667, 0.1667, 0.1265], ["N", 0.3333, 0.5, 0.1265], ["N", 0.5, 0.8333, 0.1265], ["N", 0.5, 0.3333, 0.1265], ["N", 0.6667, 0.6667, 0.1265], ["N", 0.8333, 1.0, 0.1265], ["N", 0.6667, 0.1667, 0.1265], ["N", 0.8333, 0.5, 0.1265], ["N", 0.0, 0.8333, 0.1265], ["N", 1.0, 0.3333, 0.1265], ["Ga", 0.1667, 0.6667, 0.169], ["Ga", 0.3333, 1.0, 0.169], ["Ga", 0.1667, 0.1667, 0.169], ["Ga", 0.3333, 0.5, 0.169], ["Ga", 0.5, 0.8333, 0.169], ["Ga", 0.5, 0.3333, 0.169], ["Ga", 0.6667, 0.6667, 0.169], ["Ga", 0.8333, 1.0, 0.169], ["Ga", 0.6667, 0.1667, 0.169], ["Ga", 0.8333, 0.5, 0.169], ["Ga", 0.0, 0.8333, 0.169], ["Ga", 1.0, 0.3333, 0.169], ["N", 0.0, 0.5, 0.1829], ["N", 0.1667, 0.8333, 0.1829], ["N", 0.0, 0.0, 0.1829], ["N", 0.1667, 0.3333, 0.1829], ["N", 0.3333, 0.6667, 0.1829], ["N", 0.3333, 0.1667, 0.1829], ["N", 0.5, 0.5, 0.1829], ["N", 0.6667, 0.8333, 0.1829], ["N", 0.5, 0.0, 0.1829], ["N", 0.6667, 0.3333, 0.1829], ["N", 0.8333, 0.6667, 0.1829], ["N", 0.8333, 0.1667, 0.1829], ["Ga", 0.0, 0.5, 0.2253], ["Ga", 0.1667, 0.8333, 0.2253], ["Ga", 0.0, 0.0, 0.2253], ["Ga", 0.1667, 0.3333, 0.2253], ["Ga", 0.3333, 0.6667, 0.2253], ["Ga", 0.3333, 0.1667, 0.2253], ["Ga", 0.5, 0.5, 0.2253], ["Ga", 0.6667, 0.8333, 0.2253], ["Ga", 0.5, 0.0, 0.2253], ["Ga", 0.6667, 0.3333, 0.2253], ["Ga", 0.8333, 0.6667, 0.2253], ["Ga", 0.8333, 0.1667, 0.2253], ["N", 0.1667, 0.6667, 0.2392], ["N", 0.3333, 1.0, 0.2392], ["N", 0.1667, 0.1667, 0.2392], ["N", 0.3333, 0.5, 0.2392], ["N", 0.5, 0.8333, 0.2392], ["N", 0.5, 0.3333, 0.2392], ["N", 0.6667, 0.6667, 0.2392], ["N", 0.8333, 1.0, 0.2392], ["N", 0.6667, 0.1667, 0.2392], ["N", 0.8333, 0.5, 0.2392], ["N", 0.0, 0.8333, 0.2392], ["N", 1.0, 0.3333, 0.2392], ["H", 0.3333, 1.0, 0.2613], ["H", 0.1667, 0.1667, 0.2613], ["H", 0.3333, 0.5, 0.2613], ["H", 0.5, 0.8333, 0.2613], ["H", 0.6667, 0.6667, 0.2613], ["H", 0.6667, 0.1667, 0.2613], ["H", 0.8333, 0.5, 0.2613], ["H", 0.0, 0.8333, 0.2613], ["H", 1.0, 0.3333, 0.2613], ["O", 0.6319, 0.7938, 0.9627], ["O", 0.0531, 0.4098, 0.9148], ["O", 0.3521, 0.1639, 0.9596], ["O", 0.0676, 0.3579, 0.8509], ["Ta", 0.254, 0.2378, 0.9284], ["O", 0.6845, 0.8989, 0.9165], ["Ta", 0.2546, 0.0037, 0.8226], ["Ta", 0.0217, 0.274, 0.8132], ["O", 0.3403, 0.6601, 0.6488], ["O", 0.315, 0.0134, 0.6968], ["O", 0.2636, 0.1629, 0.7424], ["Ta", 0.1938, 0.8163, 0.687], ["O", 0.563, 0.8363, 0.6993], ["O", 0.1347, 0.3319, 0.6458], ["O", 0.5316, 0.1566, 0.9148], ["O", 0.4249, 0.9882, 0.7467], ["Ta", 0.4654, 0.8467, 0.7361], ["O", 0.8326, 0.2212, 0.8945], ["O", 0.2451, 0.0682, 0.9123], ["Ta", 0.8981, 0.6688, 0.7279], ["O", 0.3872, 0.937, 0.8209], ["Ta", 0.2576, 0.9983, 0.7447], ["O", 0.5818, 0.4772, 0.8067], ["O", 0.8362, 0.4817, 0.818], ["O", 0.0639, 0.1599, 0.918], ["O", 0.1686, 0.2216, 0.6973], ["Ta", 0.0285, 0.2584, 0.8876], ["O", 0.4371, 0.669, 0.9062], ["O", 0.5225, 0.0227, 0.6486], ["O", 0.1996, 0.4064, 0.7374], ["Ta", 0.6493, 0.4756, 0.94], ["O", 0.5257, 0.4801, 0.9654], ["O", 0.3119, 0.5099, 0.8087], ["O", 0.7703, 0.4116, 0.9124], ["Ta", 0.3372, 0.6855, 0.8076], ["O", 0.0636, 0.9413, 0.8347], ["O", 0.3493, 0.7188, 0.8505], ["O", 0.4604, 0.2969, 0.7001], ["O", 0.6542, 0.625, 0.9132], ["Sc", 0.828, 0.9632, 0.7356], ["O", 0.6598, 0.3364, 0.6523], ["O", 0.2104, 0.8755, 0.9592], ["O", 0.262, 0.3636, 0.8946], ["O", 0.5298, 0.5309, 0.8586], ["O", 0.009, 0.0408, 0.649], ["Ta", 0.3997, 0.8989, 0.8627], ["Ta", 0.8977, 0.3745, 0.9369], ["O", 0.4285, 0.4141, 0.7565], ["Ta", 0.4623, 0.5207, 0.8939], ["O", 0.5368, 0.8139, 0.8057], ["Ta", 0.0259, 0.1926, 0.6723], ["Ta", 0.8286, 0.5102, 0.6674], ["O", 0.1482, 0.228, 0.8017], ["O", 0.6436, 0.9287, 0.7544], ["O", 0.4958, 0.976, 0.9588], ["O", 0.0033, 0.6646, 0.6892], ["Ta", 0.3369, 0.3595, 0.7218], ["O", 0.6969, 0.3614, 0.9632], ["Ta", 0.6636, 0.2265, 0.8865], ["Sc", 0.9767, 0.5558, 0.7858], ["O", 0.843, 0.9047, 0.7774], ["Ta", 0.0118, 0.3539, 0.736], ["O", 0.3685, 0.7116, 0.7624], ["Ta", 0.9086, 0.8896, 0.8582], ["Ta", 0.7014, 0.5056, 0.8361], ["O", 0.9266, 0.9437, 0.9599], ["Ta", 0.4836, 0.1761, 0.6763], ["O", 0.2229, 0.3189, 0.9609], ["O", 0.3705, 0.1661, 0.646], ["O", 0.7615, 0.881, 0.8362], ["O", 0.838, 0.041, 0.6941], ["O", 0.5844, 0.0543, 0.8648], ["O", 0.639, 0.8428, 0.6488], ["O", 0.3875, 0.8816, 0.9082], ["O", 0.9067, 0.8632, 0.8995], ["O", 0.8895, 0.6587, 0.7672], ["O", 0.9927, 0.5198, 0.9622], ["Ta", 0.728, 0.9373, 0.7998], ["O", 0.7996, 0.6576, 0.9571], ["O", 0.8346, 0.7901, 0.7208], ["O", 0.8213, 0.149, 0.6476], ["O", 0.9563, 0.4794, 0.647], ["O", 0.3582, 0.1903, 0.8195], ["O", 0.8509, 0.2176, 0.9595], ["O", 0.2639, 0.9493, 0.8642], ["O", 0.1656, 0.6759, 0.8022], ["Ta", 0.3461, 0.0072, 0.9348], ["O", 0.4684, 0.3684, 0.916], ["O", 0.8138, 0.6421, 0.6466], ["O", 0.1051, 0.8414, 0.7261], ["O", 0.3586, 0.6874, 0.9608], ["O", 0.0195, 0.3909, 0.7851], ["O", 0.6154, 0.1214, 0.6961], ["O", 0.9669, 0.0918, 0.8648], ["O", 0.4195, 0.5371, 0.7008], ["O", 0.8301, 0.1297, 0.8104], ["O", 0.9173, 0.1675, 0.7478], ["Sc", 0.3747, 0.3704, 0.7978], ["O", 0.6348, 0.3404, 0.8607], ["O", 0.5218, 0.5529, 0.6465], ["Ta", 0.6757, 0.018, 0.6731], ["Ta", 0.4952, 0.8136, 0.9357], ["O", 0.1982, 0.8306, 0.6475], ["O", 0.8211, 0.6893, 0.8514], ["O", 0.9812, 0.3206, 0.6964], ["O", 0.9715, 0.5036, 0.7416], ["Ta", 0.7929, 0.8246, 0.9331], ["Ta", 0.4836, 0.6655, 0.6696], ["O", 0.7617, 0.5054, 0.7063], ["O", 0.3056, 0.7603, 0.7051], ["O", 0.1996, 0.9498, 0.7828]]}, "structure_after_r2scan": {"lattice_angstrom": [[9.567, 5.524, 0.0], [-9.567, 5.524, 0.0], [0.0, 0.0, 46.112]], "sites_fractional": [["Ga", 0.9956, 0.4963, 0.6081], ["Ga", 0.1685, 0.8335, 0.6083], ["Ga", 0.0007, 0.005, 0.6104], ["Ga", 0.1643, 0.3339, 0.6074], ["Ga", 0.3305, 0.6652, 0.6083], ["Ga", 0.334, 0.1666, 0.6076], ["Ga", 0.5016, 0.5051, 0.6076], ["Ga", 0.665, 0.8361, 0.6082], ["Ga", 0.4982, 0.0004, 0.609], ["Ga", 0.6638, 0.3327, 0.6096], ["Ga", 0.8316, 0.6675, 0.607], ["Ga", 0.8319, 0.1677, 0.6076], ["N", 0.1636, 0.6639, 0.595], ["N", 0.3329, 0.9991, 0.594], ["N", 0.1683, 0.1678, 0.5946], ["N", 0.3324, 0.5002, 0.5943], ["N", 0.4967, 0.8334, 0.5945], ["N", 0.5012, 0.3374, 0.5951], ["N", 0.668, 0.6722, 0.5939], ["N", 0.8326, 0.0002, 0.5946], ["N", 0.6648, 0.1687, 0.5948], ["N", 0.8289, 0.4985, 0.5941], ["N", 0.0013, 0.8366, 0.5961], ["N", 0.9967, 0.3325, 0.5936], ["Ga", 0.1663, 0.6661, 0.5524], ["Ga", 0.3337, 0.9998, 0.5521], ["Ga", 0.1668, 0.1666, 0.5524], ["Ga", 0.3331, 0.5, 0.5521], ["Ga", 0.4996, 0.8336, 0.5524], ["Ga", 0.5008, 0.3341, 0.5524], ["Ga", 0.667, 0.6678, 0.5519], ["Ga", 0.8335, 0.9998, 0.5524], ["Ga", 0.6664, 0.1673, 0.5524], ["Ga", 0.8323, 0.4991, 0.5521], ["Ga", 0.0005, 0.8345, 0.5529], ["Ga", 0.9993, 0.3332, 0.5518], ["N", 0.0, 0.5, 0.5383], ["N", 0.1667, 0.8333, 0.5383], ["N", 0.0, 0.0, 0.5383], ["N", 0.1667, 0.3333, 0.5383], ["N", 0.3333, 0.6667, 0.5383], ["N", 0.3333, 0.1667, 0.5383], ["N", 0.5, 0.5, 0.5383], ["N", 0.6667, 0.8333, 0.5383], ["N", 0.5, 0.0, 0.5383], ["N", 0.6667, 0.3333, 0.5383], ["N", 0.8333, 0.6667, 0.5383], ["N", 0.8333, 0.1667, 0.5383], ["Ga", 0.0, 0.5, 0.4958], ["Ga", 0.1667, 0.8333, 0.4958], ["Ga", 0.0, 0.0, 0.4958], ["Ga", 0.1667, 0.3333, 0.4958], ["Ga", 0.3333, 0.6667, 0.4958], ["Ga", 0.3333, 0.1667, 0.4958], ["Ga", 0.5, 0.5, 0.4958], ["Ga", 0.6667, 0.8333, 0.4958], ["Ga", 0.5, 0.0, 0.4958], ["Ga", 0.6667, 0.3333, 0.4958], ["Ga", 0.8333, 0.6667, 0.4958], ["Ga", 0.8333, 0.1667, 0.4958], ["N", 0.1667, 0.6667, 0.4819], ["N", 0.3333, 1.0, 0.4819], ["N", 0.1667, 0.1667, 0.4819], ["N", 0.3333, 0.5, 0.4819], ["N", 0.5, 0.8333, 0.4819], ["N", 0.5, 0.3333, 0.4819], ["N", 0.6667, 0.6667, 0.4819], ["N", 0.8333, 1.0, 0.4819], ["N", 0.6667, 0.1667, 0.4819], ["N", 0.8333, 0.5, 0.4819], ["N", 0.0, 0.8333, 0.4819], ["N", 1.0, 0.3333, 0.4819], ["Ga", 0.1667, 0.6667, 0.4395], ["Ga", 0.3333, 1.0, 0.4395], ["Ga", 0.1667, 0.1667, 0.4395], ["Ga", 0.3333, 0.5, 0.4395], ["Ga", 0.5, 0.8333, 0.4395], ["Ga", 0.5, 0.3333, 0.4395], ["Ga", 0.6667, 0.6667, 0.4395], ["Ga", 0.8333, 1.0, 0.4395], ["Ga", 0.6667, 0.1667, 0.4395], ["Ga", 0.8333, 0.5, 0.4395], ["Ga", 0.0, 0.8333, 0.4395], ["Ga", 1.0, 0.3333, 0.4395], ["N", 0.0, 0.5, 0.4256], ["N", 0.1667, 0.8333, 0.4256], ["N", 0.0, 0.0, 0.4256], ["N", 0.1667, 0.3333, 0.4256], ["N", 0.3333, 0.6667, 0.4256], ["N", 0.3333, 0.1667, 0.4256], ["N", 0.5, 0.5, 0.4256], ["N", 0.6667, 0.8333, 0.4256], ["N", 0.5, 0.0, 0.4256], ["N", 0.6667, 0.3333, 0.4256], ["N", 0.8333, 0.6667, 0.4256], ["N", 0.8333, 0.1667, 0.4256], ["Ga", 0.0, 0.5, 0.3832], ["Ga", 0.1667, 0.8333, 0.3832], ["Ga", 0.0, 0.0, 0.3832], ["Ga", 0.1667, 0.3333, 0.3832], ["Ga", 0.3333, 0.6667, 0.3832], ["Ga", 0.3333, 0.1667, 0.3832], ["Ga", 0.5, 0.5, 0.3832], ["Ga", 0.6667, 0.8333, 0.3832], ["Ga", 0.5, 0.0, 0.3832], ["Ga", 0.6667, 0.3333, 0.3832], ["Ga", 0.8333, 0.6667, 0.3832], ["Ga", 0.8333, 0.1667, 0.3832], ["N", 0.1667, 0.6667, 0.3693], ["N", 0.3333, 1.0, 0.3693], ["N", 0.1667, 0.1667, 0.3693], ["N", 0.3333, 0.5, 0.3693], ["N", 0.5, 0.8333, 0.3693], ["N", 0.5, 0.3333, 0.3693], ["N", 0.6667, 0.6667, 0.3693], ["N", 0.8333, 1.0, 0.3693], ["N", 0.6667, 0.1667, 0.3693], ["N", 0.8333, 0.5, 0.3693], ["N", 0.0, 0.8333, 0.3693], ["N", 1.0, 0.3333, 0.3693], ["H", 0.3333, 1.0, 0.3472], ["H", 0.1667, 0.1667, 0.3472], ["H", 0.3333, 0.5, 0.3472], ["H", 0.5, 0.8333, 0.3472], ["H", 0.6667, 0.6667, 0.3472], ["H", 0.6667, 0.1667, 0.3472], ["H", 0.8333, 0.5, 0.3472], ["H", 0.0, 0.8333, 0.3472], ["H", 1.0, 0.3333, 0.3472], ["Ga", 0.0026, 0.5035, 0.0017], ["Ga", 0.1716, 0.8355, 0.9983], ["Ga", 0.9913, 0.9922, 0.9981], ["Ga", 0.1735, 0.3307, 0.9988], ["Ga", 0.3359, 0.6666, 1.0], ["Ga", 0.3356, 0.1661, 0.0001], ["Ga", 0.5019, 0.4993, 0.0037], ["Ga", 0.6632, 0.8288, 0.0019], ["Ga", 0.5017, 0.9969, 0.9999], ["Ga", 0.6676, 0.3333, 0.0026], ["Ga", 0.8321, 0.6643, 0.9987], ["Ga", 0.8363, 0.1715, 0.9987], ["N", 0.1707, 0.6701, 0.0135], ["N", 0.3368, 0.0003, 0.0138], ["N", 0.1623, 0.1579, 0.0127], ["N", 0.3338, 0.4994, 0.0141], ["N", 0.4997, 0.8326, 0.0151], ["N", 0.4989, 0.3293, 0.0156], ["N", 0.6709, 0.6671, 0.0153], ["N", 0.831, 0.0018, 0.0131], ["N", 0.6677, 0.1649, 0.0136], ["N", 0.8352, 0.5026, 0.0149], ["N", 0.0009, 0.8303, 0.0121], ["N", 0.0071, 0.3353, 0.0129], ["Ga", 0.1677, 0.668, 0.056], ["Ga", 0.3339, 0.0, 0.0559], ["Ga", 0.1657, 0.165, 0.0555], ["Ga", 0.3326, 0.5, 0.0564], ["Ga", 0.4998, 0.8335, 0.0567], ["Ga", 0.4995, 0.332, 0.0572], ["Ga", 0.6682, 0.6671, 0.057], ["Ga", 0.8334, 0.0009, 0.0558], ["Ga", 0.6667, 0.1657, 0.0561], ["Ga", 0.8337, 0.5014, 0.0567], ["Ga", 0.0002, 0.8327, 0.0553], ["Ga", 0.0012, 0.3333, 0.0557], ["N", 0.0, 0.5, 0.0702], ["N", 0.1667, 0.8333, 0.0702], ["N", 0.0, 0.0, 0.0702], ["N", 0.1667, 0.3333, 0.0702], ["N", 0.3333, 0.6667, 0.0702], ["N", 0.3333, 0.1667, 0.0702], ["N", 0.5, 0.5, 0.0702], ["N", 0.6667, 0.8333, 0.0702], ["N", 0.5, 0.0, 0.0702], ["N", 0.6667, 0.3333, 0.0702], ["N", 0.8333, 0.6667, 0.0702], ["N", 0.8333, 0.1667, 0.0702], ["Ga", 0.0, 0.5, 0.1126], ["Ga", 0.1667, 0.8333, 0.1126], ["Ga", 0.0, 0.0, 0.1126], ["Ga", 0.1667, 0.3333, 0.1126], ["Ga", 0.3333, 0.6667, 0.1126], ["Ga", 0.3333, 0.1667, 0.1126], ["Ga", 0.5, 0.5, 0.1126], ["Ga", 0.6667, 0.8333, 0.1126], ["Ga", 0.5, 0.0, 0.1126], ["Ga", 0.6667, 0.3333, 0.1126], ["Ga", 0.8333, 0.6667, 0.1126], ["Ga", 0.8333, 0.1667, 0.1126], ["N", 0.1667, 0.6667, 0.1265], ["N", 0.3333, 1.0, 0.1265], ["N", 0.1667, 0.1667, 0.1265], ["N", 0.3333, 0.5, 0.1265], ["N", 0.5, 0.8333, 0.1265], ["N", 0.5, 0.3333, 0.1265], ["N", 0.6667, 0.6667, 0.1265], ["N", 0.8333, 1.0, 0.1265], ["N", 0.6667, 0.1667, 0.1265], ["N", 0.8333, 0.5, 0.1265], ["N", 0.0, 0.8333, 0.1265], ["N", 1.0, 0.3333, 0.1265], ["Ga", 0.1667, 0.6667, 0.169], ["Ga", 0.3333, 1.0, 0.169], ["Ga", 0.1667, 0.1667, 0.169], ["Ga", 0.3333, 0.5, 0.169], ["Ga", 0.5, 0.8333, 0.169], ["Ga", 0.5, 0.3333, 0.169], ["Ga", 0.6667, 0.6667, 0.169], ["Ga", 0.8333, 1.0, 0.169], ["Ga", 0.6667, 0.1667, 0.169], ["Ga", 0.8333, 0.5, 0.169], ["Ga", 0.0, 0.8333, 0.169], ["Ga", 1.0, 0.3333, 0.169], ["N", 0.0, 0.5, 0.1829], ["N", 0.1667, 0.8333, 0.1829], ["N", 0.0, 0.0, 0.1829], ["N", 0.1667, 0.3333, 0.1829], ["N", 0.3333, 0.6667, 0.1829], ["N", 0.3333, 0.1667, 0.1829], ["N", 0.5, 0.5, 0.1829], ["N", 0.6667, 0.8333, 0.1829], ["N", 0.5, 0.0, 0.1829], ["N", 0.6667, 0.3333, 0.1829], ["N", 0.8333, 0.6667, 0.1829], ["N", 0.8333, 0.1667, 0.1829], ["Ga", 0.0, 0.5, 0.2253], ["Ga", 0.1667, 0.8333, 0.2253], ["Ga", 0.0, 0.0, 0.2253], ["Ga", 0.1667, 0.3333, 0.2253], ["Ga", 0.3333, 0.6667, 0.2253], ["Ga", 0.3333, 0.1667, 0.2253], ["Ga", 0.5, 0.5, 0.2253], ["Ga", 0.6667, 0.8333, 0.2253], ["Ga", 0.5, 0.0, 0.2253], ["Ga", 0.6667, 0.3333, 0.2253], ["Ga", 0.8333, 0.6667, 0.2253], ["Ga", 0.8333, 0.1667, 0.2253], ["N", 0.1667, 0.6667, 0.2392], ["N", 0.3333, 1.0, 0.2392], ["N", 0.1667, 0.1667, 0.2392], ["N", 0.3333, 0.5, 0.2392], ["N", 0.5, 0.8333, 0.2392], ["N", 0.5, 0.3333, 0.2392], ["N", 0.6667, 0.6667, 0.2392], ["N", 0.8333, 1.0, 0.2392], ["N", 0.6667, 0.1667, 0.2392], ["N", 0.8333, 0.5, 0.2392], ["N", 0.0, 0.8333, 0.2392], ["N", 1.0, 0.3333, 0.2392], ["H", 0.3333, 1.0, 0.2613], ["H", 0.1667, 0.1667, 0.2613], ["H", 0.3333, 0.5, 0.2613], ["H", 0.5, 0.8333, 0.2613], ["H", 0.6667, 0.6667, 0.2613], ["H", 0.6667, 0.1667, 0.2613], ["H", 0.8333, 0.5, 0.2613], ["H", 0.0, 0.8333, 0.2613], ["H", 1.0, 0.3333, 0.2613], ["O", 0.6297, 0.7909, 0.9628], ["O", 0.0528, 0.4081, 0.9152], ["O", 0.3527, 0.1636, 0.9597], ["O", 0.0712, 0.3581, 0.8508], ["Ta", 0.256, 0.2387, 0.9284], ["O", 0.6837, 0.8998, 0.9171], ["Ta", 0.2518, 0.003, 0.8235], ["Ta", 0.0241, 0.2731, 0.8133], ["O", 0.3416, 0.66, 0.6488], ["O", 0.3171, 0.0127, 0.6969], ["O", 0.267, 0.1615, 0.7419], ["Ta", 0.1953, 0.8153, 0.6873], ["O", 0.5665, 0.836, 0.6994], ["O", 0.1344, 0.3316, 0.6459], ["O", 0.533, 0.1564, 0.9158], ["O", 0.4265, 0.9862, 0.7472], ["Ta", 0.4676, 0.8457, 0.736], ["O", 0.8331, 0.221, 0.8944], ["O", 0.2492, 0.0707, 0.9119], ["Ta", 0.8998, 0.6678, 0.7282], ["O", 0.3923, 0.946, 0.822], ["Ta", 0.2598, 0.9968, 0.7451], ["O", 0.5822, 0.4715, 0.8068], ["O", 0.8396, 0.4837, 0.8187], ["O", 0.0657, 0.1598, 0.9179], ["O", 0.1702, 0.2205, 0.6972], ["Ta", 0.03, 0.2588, 0.8876], ["O", 0.4372, 0.6715, 0.9056], ["O", 0.5236, 0.0205, 0.6486], ["O", 0.2003, 0.4035, 0.7375], ["Ta", 0.6489, 0.4755, 0.94], ["O", 0.5256, 0.4793, 0.9656], ["O", 0.3138, 0.5071, 0.8083], ["O", 0.7704, 0.4116, 0.9127], ["Ta", 0.3393, 0.6825, 0.8071], ["O", 0.0583, 0.9384, 0.8346], ["O", 0.3484, 0.7156, 0.8498], ["O", 0.4625, 0.2972, 0.6999], ["O", 0.6523, 0.6249, 0.9135], ["Sc", 0.8304, 0.9637, 0.736], ["O", 0.6607, 0.3343, 0.6524], ["O", 0.2081, 0.8738, 0.959], ["O", 0.2612, 0.3637, 0.8946], ["O", 0.5284, 0.5283, 0.8584], ["O", 0.0084, 0.0407, 0.649], ["Ta", 0.396, 0.8943, 0.8626], ["Ta", 0.8967, 0.3734, 0.937], ["O", 0.4296, 0.4118, 0.7567], ["Ta", 0.461, 0.5219, 0.8936], ["O", 0.5359, 0.8164, 0.8054], ["Ta", 0.0269, 0.1924, 0.6726], ["Ta", 0.8298, 0.509, 0.6678], ["O", 0.1485, 0.2258, 0.801], ["O", 0.6457, 0.9298, 0.7546], ["O", 0.4948, 0.9749, 0.9591], ["O", 0.0039, 0.6625, 0.6895], ["Ta", 0.3386, 0.3584, 0.722], ["O", 0.695, 0.3606, 0.9633], ["Ta", 0.6628, 0.2238, 0.8869], ["Sc", 0.9791, 0.5566, 0.7862], ["O", 0.8453, 0.9064, 0.7778], ["Ta", 0.0134, 0.354, 0.7365], ["O", 0.3709, 0.7086, 0.7618], ["Ta", 0.9048, 0.8879, 0.8582], ["Ta", 0.7016, 0.503, 0.8365], ["O", 0.9258, 0.9436, 0.9601], ["Ta", 0.4847, 0.1753, 0.6764], ["O", 0.2241, 0.3197, 0.9609], ["O", 0.3719, 0.165, 0.646], ["O", 0.7583, 0.8809, 0.8364], ["O", 0.8395, 0.041, 0.6942], ["O", 0.5809, 0.0509, 0.8661], ["O", 0.64, 0.8417, 0.6487], ["O", 0.3852, 0.8813, 0.9087], ["O", 0.9034, 0.8621, 0.8997], ["O", 0.8925, 0.6604, 0.7676], ["O", 0.9914, 0.5189, 0.9622], ["Ta", 0.7288, 0.939, 0.7996], ["O", 0.7995, 0.6571, 0.9572], ["O", 0.8386, 0.791, 0.7209], ["O", 0.8216, 0.1491, 0.6477], ["O", 0.9571, 0.4791, 0.647], ["O", 0.3533, 0.1898, 0.8222], ["O", 0.8492, 0.2159, 0.9595], ["O", 0.2525, 0.9344, 0.8644], ["O", 0.1708, 0.6795, 0.8016], ["Ta", 0.3458, 0.0066, 0.9349], ["O", 0.468, 0.3701, 0.916], ["O", 0.8136, 0.6393, 0.6468], ["O", 0.1079, 0.8391, 0.7265], ["O", 0.3578, 0.6859, 0.9606], ["O", 0.0228, 0.3919, 0.7855], ["O", 0.6156, 0.1195, 0.6963], ["O", 0.9657, 0.0912, 0.865], ["O", 0.4213, 0.5353, 0.7009], ["O", 0.831, 0.1306, 0.8103], ["O", 0.9168, 0.1678, 0.7481], ["Sc", 0.3746, 0.3657, 0.7981], ["O", 0.6354, 0.3379, 0.8608], ["O", 0.5212, 0.5518, 0.6464], ["Ta", 0.6769, 0.017, 0.6732], ["Ta", 0.4939, 0.8136, 0.9356], ["O", 0.197, 0.8303, 0.6477], ["O", 0.8177, 0.6871, 0.8519], ["O", 0.9829, 0.321, 0.6968], ["O", 0.9741, 0.5047, 0.7418], ["Ta", 0.7918, 0.8241, 0.9335], ["Ta", 0.4844, 0.6645, 0.6697], ["O", 0.7622, 0.505, 0.7067], ["O", 0.3087, 0.7594, 0.7048], ["O", 0.202, 0.9524, 0.7833]]}, "definitions": "The barrier for holes is the channel's valence edge less the insulator's, and that for electrons is the insulator's conduction edge less the channel's. By our own rule, the glass's valence edge passes over one filled level for every 20 anions, which in oxides usually puts it 0.2 to 0.7 eV under the highest, and with nitrogen can put it further. Its conduction edge passes over up to as many empty levels that are spread over fewer than ten atoms.", "run_times": ["r²SCAN and HSE06 on the channel's crystal (4 atoms): 11 s on 16 vCPUs (Intel Xeon).", "melt, quench and vibrations of the glass with PET-MAD, 6 runs (102 atoms): 1,667 to 2,326 s each on 4 vCPUs (AMD EPYC).", "r²SCAN relaxation of the glass in the DFT code, 6 runs (102 atoms): 134 to 610 s each on 16 vCPUs (AMD EPYC, Intel Xeon).", "levels of the glass in the DFT code, once with HSE06 and twice with dielectric-dependent PBE0, 6 runs (102 atoms): 219 to 523 s each on 16 vCPUs (AMD EPYC, Intel Xeon).", "melt and quench of the insulator on the channel with PET-MAD, 10 runs (279 atoms): 696 to 2,383 s each on 16 vCPUs (AMD EPYC, Intel Xeon).", "r²SCAN relaxation of the stack in the DFT code, 10 runs (369 atoms): 390 to 768 s each on 16 vCPUs (AMD EPYC, Intel Xeon)."]}